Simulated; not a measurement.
{"formula": "Mg8PdIn2", "space_group": "Immm", "property": "relaxed structure and formation energy", "method": {"name": "r²SCAN", "program": "dft", "known_error": "On alloys and other crystals with few anions or none in our tests, it missed measured formation enthalpies by 0.05 eV per atom and volumes by 1.5% on average. Its competing phases and elements may have used any of our builds. Put on one zero, their energies agreed within 0.13 meV per atom in nine of ten, but about one magnetic run in fifty ended in another state."}, "notes": ["A learned potential took the relaxation's first steps, and DFT finished it. No distortion of lower symmetry was looked for, except any that an order of spins or orbitals brings, so the crystal may be unstable against one.", "The hull is built from a list of measured and predicted phases of these elements, in the same method. Most of those were relaxed by a learned potential and then loosely by DFT, which in a few left the potential's cell as it was.", "In our tests the cohesive energies of 22 transition metals missed by 0.4 eV per atom on average, and a compound carries its elements' errors in proportion.", "The states at the Fermi level are averaged over about 0.1 eV.", "A label such as Mg1 counts that element's sites, in the structure's order.", "The formation energy is relative to hcp Mg, fcc Pd (ferromagnetic in r²SCAN, unlike the real metal; the moments lower that metal by about 10 meV per Pd atom) and tetragonal In."], "structure": {"cell": {"a": 4.847, "b": 6.744, "c": 14.391}, "sites": [["Mg", "4g", 0, 0.2367, 0], ["Mg", "4i", 0, 0, 0.1797], ["Mg", "8l", 0, 0.2399, 0.3649], ["Pd", "2b", 0, 0.5, 0.5], ["In", "4j", 0.5, 0, 0.3198]], "relaxed_in": "r²SCAN", "before_relaxation": {"source": "a calculated one from the Alexandria database", "space_group": "Immm", "cell": {"a": 4.966, "b": 6.602, "c": 14.69}, "sites": [["Mg", "4g", 0, 0.2393, 0], ["Mg", "4i", 0, 0, 0.1811], ["Mg", "8l", 0, 0.238, 0.3668], ["Pd", "2b", 0, 0.5, 0.5], ["In", "4j", 0.5, 0, 0.3184]]}}, "values": {"formation_energy_eV_per_atom": -0.218, "energy_above_hull_meV_per_atom": 16, "cohesive_energy_eV_per_atom": 2.27, "band_gap_eV": 0.0, "states_at_fermi_level_per_eV_per_atom": 0.36, "unenhanced_sommerfeld_coefficient_mJ_per_K2_per_mol_of_atoms": 0.85, "density_g_per_cm3": 3.75, "volume_Å3_per_atom": 21.38, "magnetic_order": "none", "dimensions_of_bonding": 3, "is_polar": false, "nearest_neighbours_Å": {"Mg–Pd": 2.62, "Mg–In": 2.99, "Mg–Mg": 3.04}, "neighbours": {"Mg1": "2 Pd at 2.90 Å, 8 Mg at 3.04 to 3.55 Å and 2 In at 3.14 Å", "Mg2": "8 Mg (2 at 3.04, 4 at 3.06 and 2 at 3.12 Å) and 4 In (2 at 3.15 and 2 at 3.37 Å)", "Mg3": "1 Pd at 2.62 Å, 3 In (2 at 2.99 and 1 at 3.18 Å) and 6 Mg at 3.06 to 3.24 Å", "Pd": "8 Mg (4 at 2.62 and 4 at 2.90 Å) [cube]", "In": "12 Mg at 2.99 to 3.37 Å [anticuboctahedron]"}, "lowest_mixture_of_other_formulas": [{"formula": "Mg3In", "space_group": "Pm-3m", "share_of_atoms": 0.392, "formation_energy_eV_per_atom": -0.111, "structure_is_from": "the Materials Project"}, {"formula": "Mg6PdIn2", "space_group": "P-62m", "share_of_atoms": 0.378, "formation_energy_eV_per_atom": -0.283, "structure_is_from": "OQMD"}, {"formula": "Mg26Pd7", "space_group": "Fm-3", "share_of_atoms": 0.231, "formation_energy_eV_per_atom": -0.366, "structure_is_by_analogy": true}], "energy_above_that_mixture_meV_per_atom": 16}, "notes_on_the_results": {"notes": ["Another structure of this formula, one from Alexandria in space group I4/mmm, lies 12 meV per atom below the crystal. That structure has a formation energy of −0.230 eV per atom and 21.5 Å³ per atom, and is listed with 11 atoms in its primitive cell. On its own mesh of k-points, that structure's gap is zero in r²SCAN.", "No moments survive from a start with parallel spins."]}, "run_times": {"relaxation_and_ground_state": ["The learned potential PET-MAD, first guess at the structure, which DFT may not use (11 atoms): 11 s on 4 vCPUs (Intel Xeon).", "r²SCAN single point, 3 runs (11 atoms): from 9 s (144 k-points, light settings) to 26 s (144 k-points, spin-polarised, light settings) on 4 vCPUs, summing to 52 s.", "r²SCAN single point (11 atoms, 432 k-points): 7 s on 16 vCPUs (AMD EPYC).", "r²SCAN relaxation, 2 runs (11 atoms, 6 steps): 9 s (160 k-points) and 17 s (432 k-points) on 16 vCPUs.", "r²SCAN single point with band energies (11 atoms, 192 k-points, bands at 175 k-points): 13 s on 16 vCPUs (Intel Xeon).", "Together these used 16 vCPU-minutes."]}}